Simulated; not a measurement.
{"formula": "ScZrCSe", "space_group": "P-3m1", "property": "Bader charges", "method": {"name": "r²SCAN, with Bader's analysis of the density", "program": "our DFT code", "known_error": "In our tests on over 100 crystals, our DFT code's and VASP's mean charges of an element differed by 0.01 e in the median, and by about 0.3 e at most, in perchlorates, where our DFT code's match a calculation with all the electrons."}, "notes": ["A Bader charge is not an oxidation state: in a salt it's usually smaller, and in an alloy it also counts how the atoms share the space.", "Our own script averages the atoms' charges, and gives any maximum of the density on a bond between two like atoms of a non-metal or metalloid to those atoms.", "Electrons between the atoms, as in an electride, count as an atom's unless the density has a maximum there."], "structure": {"cell": {"a": 3.491, "c": 12.466}, "sites": [["Sc", "2d", "1/3", "2/3", 0.0956], ["Zr", "2d", "1/3", "2/3", 0.4029], ["C", "1a", 0, 0, 0], ["C", "1b", 0, 0, 0.5], ["Se", "2d", "1/3", "2/3", 0.7501]], "relaxed_in": "r²SCAN", "starting_structure": "a calculated one from the Open Quantum Materials Database"}, "values": {"mean_charges_e": {"Sc": 1.72, "Zr": 1.81, "C": -2.22, "Se": -1.31}, "mean_basin_volumes_Å3": {"Sc": 10.2, "Zr": 13.0, "C": 17.3, "Se": 25.4}}, "ground_state": {"method": "r²SCAN", "program": "our DFT code", "energy_above_hull_meV_per_atom": 37, "magnetic_order": "none"}, "run_times": {"this_property": ["Our DFT code, r²SCAN single point with Bader charges (8 atoms, 784 k-points): 21 s on 4 vCPUs (AMD EPYC)."]}}